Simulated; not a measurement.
{"formula": "NiPtTe3", "space_group": "R-3m", "property": "orbital make-up of the electronic states", "method": {"name": "r²SCAN+rVV10, with Löwdin's projections of the states", "program": "our DFT code", "known_error": "In our tests on 61 crystals, our DFT code and VASP agreed within 0.05 eV on a centre and 1 point on a share nine times in ten, but another choice of orbitals often changes a share by 10 to 60% of itself, and typically moves a centre by 0.1 eV, or by 0.3 for an early metal's d and 0.7 for a metal's p."}, "notes": ["Our DFT code projects the states on free atoms' orbitals, made orthogonal by Löwdin's method, and our own script averages over energy, so counts and shares are approximate.", "A shell's centre is the mean energy of the middle 80% of its filled states, over all its element's atoms, and its marks are the means around their 10% and 90% points. Its count includes its share of the bonds, so a formally empty shell has one too.", "Energies are from the Fermi level, and states are counted down to −12 eV, or −17 for Te 5s and Te 5p. A shell may have gaps between its marks, so its centre is a mean and needn't be a level. Weight in a distant band can pull a mark far out, and the centre too.", "Densities of states are of both spins, and are converged to about 5%, except beside narrow peaks and in dips. Those at the Fermi level are averaged over about 0.1 eV, so beside a steep edge they take in its tail.", "The rest of the states lies in shells that aren't named, such as most elements' outer s, or in no orbital, as between the atoms. Most metals' empty p shells aren't projected on, so their neighbours' counts and shares take in part of that weight.", "These states are calculated without spin–orbit coupling, which would split Pt 5d and Te 5p."], "structure": {"cell": {"a": 3.952, "c": 50.874}, "sites": [["Ni", "6c", 0, 0, 0.1563], ["Pt", "6c", 0, 0, 0.0534], ["Te", "6c", 0, 0, 0.252], ["Te", "6c", 0, 0, 0.3594], ["Te", "6c", 0, 0, 0.4683]], "relaxed_in": "r²SCAN+rVV10", "starting_structure": "a calculated one, made by putting other elements into a structure from the Materials Project or the Crystallography Open Database and relaxing it with the learned potential PET-OMat"}, "values": {"filled_shells": {"Ni 3d": {"electrons_per_atom": 8.9, "centre_eV": -1.98, "lower_mark_eV": -3.7, "upper_mark_eV": -1.0}, "Pt 5d": {"electrons_per_atom": 8.7, "centre_eV": -4.46, "lower_mark_eV": -6.1, "upper_mark_eV": -2.6}, "Te 5s": {"electrons_per_atom": 1.9, "centre_eV": -12.03, "lower_mark_eV": -13.4, "upper_mark_eV": -7.0}, "Te 5p": {"electrons_per_atom": 4.1, "centre_eV": -3.9, "lower_mark_eV": -6.5, "upper_mark_eV": -1.1}}, "states_at_the_fermi_level_per_eV_per_atom": 0.37, "mean_states_per_eV_per_atom_in_ranges_from_the_fermi_level": {"−1.5 to 0 eV": 0.69, "−0.3 to 0 eV": 0.3, "0 to 0.3 eV": 0.44, "0 to 1.5 eV": 0.55}, "shares_at_the_fermi_level_percent": {"Te 5p": 52, "Ni 3d": 29, "Pt 5d": 10, "Te 5s": 3, "the rest": 5}, "states_at_the_fermi_level_per_eV_per_atom_of_its_element": {"Ni 3d": 0.54, "Pt 5d": 0.18, "Te 5s": 0.021, "Te 5p": 0.32}}, "ground_state": {"method": "r²SCAN+rVV10", "program": "our DFT code", "energy_above_hull_meV_per_atom": 37, "magnetic_order": "none"}, "notes_on_the_results": {"notes": ["Within 1.5 eV of the Fermi level the density of states, per eV and atom and averaged over about 0.1 eV, is highest (1.43) at the lower end of that range. Within 1.5 eV of the Fermi level it is lowest (0.29) at −0.30 eV."]}, "run_times": {"this_property": ["Our DFT code, r²SCAN+rVV10 single point with density of states (10 atoms, 10×10×10 k-mesh, 19×19×19 k-mesh for the density of states): 72 s on 16 vCPUs (AMD EPYC)."]}}